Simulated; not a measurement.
{"series": "Sn on Zn in MgZnO₂", "what_changes": "the dopant's concentration, and with it the shape of its ordered array", "about": "These values are gathered from the members' own records, and the series may have further members that aren't given here. A pair of members is compared in the methods that have both. The methods disagree on it if two put it in opposite orders, each by more than any stated margin, and it's otherwise too close to tell if one is within that margin. Signs are counted likewise. A percentage is null where the mean size is within the margin. Agreement between methods doesn't show that they're right.", "quantities": [{"quantity": "free electrons for each dopant, with holes negative", "methods_and_checks": ["Plane-wave PAW calculations in VASP 6.6.1 (our patched build) of ordered supercells with the undoped lattice, on r²SCAN's structures (with rVV10 in a layered host), with no spin–orbit coupling. Our own script unfolds their bands onto the host's."], "members": [{"member": "3.12% of the Zn sites (6.6×10²⁰ cm⁻³)", "note": "In r²SCAN, TASK and LAK a band edge isn't well defined.", "r²SCAN": 0.0, "TASK": 0.0, "LAK": 0.0}, {"member": "6.25% of the Zn sites (1.3×10²¹ cm⁻³)", "note": "In HSE06, r²SCAN, TASK and LAK a band edge isn't well defined.", "HSE06": 0.0, "r²SCAN": 0.0, "TASK": 0.0, "LAK": 0.0}, {"member": "12.5% of the Zn sites (2.6×10²¹ cm⁻³)", "note": "Here the host is distorted throughout the cell, which changes its bands too. In HSE06, r²SCAN, TASK and LAK a band edge isn't well defined.", "HSE06": 0.0, "r²SCAN": 0.0, "TASK": 0.0, "LAK": 0.0}], "agreement": {"margin": 0.15, "all methods": {"on_each_member's_sign": {"agree": 0, "disagree": 0, "too_close_to_tell": 3}, "on_each_pair's_order": {"agree": 0, "disagree": 0, "too_close_to_tell": 3}}, "TASK against r²SCAN": {"on_each_member's_sign": {"agree": 0, "disagree": 0, "too_close_to_tell": 3}, "on_each_pair's_order": {"agree": 0, "disagree": 0, "too_close_to_tell": 3}, "mean_difference": 0.0, "mean_absolute_difference_as_percent_of_the_mean_size": null, "mean_absolute_difference_in_changes_between_members_as_percent_of_their_mean_size": null}, "LAK against r²SCAN": {"on_each_member's_sign": {"agree": 0, "disagree": 0, "too_close_to_tell": 3}, "on_each_pair's_order": {"agree": 0, "disagree": 0, "too_close_to_tell": 3}, "mean_difference": 0.0, "mean_absolute_difference_as_percent_of_the_mean_size": null, "mean_absolute_difference_in_changes_between_members_as_percent_of_their_mean_size": null}, "HSE06 against r²SCAN": {"on_each_member's_sign": {"agree": 0, "disagree": 0, "too_close_to_tell": 2}, "on_each_pair's_order": {"agree": 0, "disagree": 0, "too_close_to_tell": 1}, "mean_difference": 0.0, "mean_absolute_difference_as_percent_of_the_mean_size": null, "mean_absolute_difference_in_changes_between_members_as_percent_of_their_mean_size": null}}}, {"quantity": "the gap between the cell's own filled and empty bands, at the undoped lattice, in eV", "methods_and_checks": ["Plane-wave PAW calculations in VASP 6.6.1 (our patched build) of ordered supercells with the undoped lattice, on r²SCAN's structures (with rVV10 in a layered host), with no spin–orbit coupling. Our own script unfolds their bands onto the host's. It's over the k-points that were run, and counts the dopant's own bands. It's negative where they overlap, and isn't given where the carriers are clearly free or a band is partly filled."], "members": [{"member": "3.12% of the Zn sites (6.6×10²⁰ cm⁻³)", "note": "In r²SCAN, TASK and LAK a band edge isn't well defined.", "r²SCAN": 1.117, "TASK": 1.9, "LAK": 1.203}, {"member": "6.25% of the Zn sites (1.3×10²¹ cm⁻³)", "note": "In HSE06, r²SCAN, TASK and LAK a band edge isn't well defined.", "HSE06": 2.26, "r²SCAN": 1.59, "TASK": 2.446, "LAK": 1.69}, {"member": "12.5% of the Zn sites (2.6×10²¹ cm⁻³)", "note": "Here the host is distorted throughout the cell, which changes its bands too. In HSE06, r²SCAN, TASK and LAK a band edge isn't well defined.", "HSE06": 2.875, "r²SCAN": 2.115, "TASK": 3.024, "LAK": 2.224}], "agreement": {"margin": 0.01, "all methods": {"on_each_member's_sign": {"agree": 3, "disagree": 0}, "on_each_pair's_order": {"agree": 3, "disagree": 0}}, "TASK against r²SCAN": {"on_each_member's_sign": {"agree": 3, "disagree": 0}, "on_each_pair's_order": {"agree": 3, "disagree": 0}, "mean_difference": 0.849, "mean_absolute_difference_as_percent_of_the_mean_size": 52.8, "mean_absolute_difference_in_changes_between_members_as_percent_of_their_mean_size": 12.6}, "LAK against r²SCAN": {"on_each_member's_sign": {"agree": 3, "disagree": 0}, "on_each_pair's_order": {"agree": 3, "disagree": 0}, "mean_difference": 0.0983, "mean_absolute_difference_as_percent_of_the_mean_size": 6.1, "mean_absolute_difference_in_changes_between_members_as_percent_of_their_mean_size": 2.3}, "HSE06 against r²SCAN": {"on_each_member's_sign": {"agree": 2, "disagree": 0}, "on_each_pair's_order": {"agree": 1, "disagree": 0}, "mean_difference": 0.715, "mean_absolute_difference_as_percent_of_the_mean_size": 38.6, "mean_absolute_difference_in_changes_between_members_as_percent_of_their_mean_size": 17.1}}}, {"quantity": "the lattice's mean linear strain over the dopants' density, in Å³", "methods_and_checks": ["r²SCAN in VASP 6.6.1 (our patched build): the stress of an ordered supercell, relaxed at the undoped lattice, over the host's stiffness. Against measured lattices, for 17 dopants in Si, Ge, diamond, GaAs, GaSb and two oxides, the median error in the strain over the dopants' density was 0.25 Å³, or 9%, with every sign right, which passed our check. In those oxides, Nb's in SrTiO₃ was 1% too large, and Sn's in In₂O₃ 37% too small. It has no layered host."], "members": [{"member": "3.12% of the Zn sites (6.6×10²⁰ cm⁻³)", "note": "In r²SCAN, TASK and LAK a band edge isn't well defined.", "r²SCAN": 3.93}, {"member": "6.25% of the Zn sites (1.3×10²¹ cm⁻³)", "note": "In HSE06, r²SCAN, TASK and LAK a band edge isn't well defined.", "r²SCAN": 3.56}, {"member": "12.5% of the Zn sites (2.6×10²¹ cm⁻³)", "note": "Here the host is distorted throughout the cell, which changes its bands too. In HSE06, r²SCAN, TASK and LAK a band edge isn't well defined.", "r²SCAN": 3.38}]}]}